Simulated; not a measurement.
{"formula": "Na2Ti3O7", "space_group": "P2_1/m", "property": "the gap in a hybrid made for molecules, with unscreened exchange at long range", "method": {"name": "a long-range corrected hybrid, starting from the crystal as relaxed in r²SCAN", "program": "dft", "settings": {"hybrid": "CAM-B3LYP"}, "run_in": "CAM-B3LYP", "as_run": ["The DFT code calculated the crystal as relaxed in r²SCAN, with no atom moved, in CAM-B3LYP, which has 19% exact exchange at short range and 65% at long range, with parameters fitted to molecules."], "in_general": "CAM-B3LYP (Yanai et al., 2004) and LC-ωPBE (Vydrov and Scuseria, 2006) lack a crystal's screening. Spin–orbit coupling and zero-point motion are left out. Allowing for those, in our tests CAM-B3LYP's gaps were 1 to 3 eV too wide in semiconductors and main-group oxides, and LC-ωPBE's 4 to 5, reaching 5 and 7 with partly filled d shells. CAM-B3LYP was within about 1 eV in alkali halides and alkaline-earth fluorides. The DFT code gives the levels and the moments. Our own scripts find the band edges, taking levels between the k-mesh's points from a like hybrid of shorter range."}, "notes": ["The DFT code calculated the crystal as relaxed in r²SCAN, with no atom moved, in CAM-B3LYP, which has 19% exact exchange at short range and 65% at long range, with parameters fitted to molecules."], "values": {"band_gap_by_CAM-B3LYP_in_eV": 7.96}, "structure": {"cell": {"a": 8.551, "b": 3.784, "c": 9.137, "beta": 101.72}, "sites": [["Na", "2e", -0.0015, 0.25, 0.1585], ["Na", "2e", 0.1811, 0.25, 0.5854], ["Ti", "2e", 0.5313, 0.25, 0.2802], ["Ti", "2e", 0.6473, 0.25, 0.985], ["Ti", "2e", 0.7496, 0.25, 0.6763], ["O", "2e", 0.3034, 0.25, 0.3171], ["O", "2e", 0.415, 0.25, 0.0436], ["O", "2e", 0.5153, 0.25, 0.7535], ["O", "2e", 0.6497, 0.25, 0.4626], ["O", "2e", 0.7189, 0.25, 0.1876], ["O", "2e", 0.8255, 0.25, 0.9087], ["O", "2e", 0.9445, 0.25, 0.6532]], "relaxed_in": "r²SCAN", "starting_structure": "a measured one from the Crystallography Open Database"}, "notes_on_the_results": {"notes": ["Band gap (CAM-B3LYP): 7.96 eV, indirect, from Γ to the zone-boundary point k = (0, 0, 0.5). The least direct gap is 7.99 eV, at Γ. r²SCAN's own gap is 3.57 eV, and its least direct gap is 3.58 eV. Here k is in the reciprocal axes of the conventional cell."]}, "run_times": {"this_calculation": ["CAM-B3LYP single point (24 atoms, 30 k-points): 49 s on 16 vCPUs (AMD EPYC).", "The DFT code, double-range-separated hybrid single point with band energies (24 atoms, 30 k-points, bands at 7 k-points): 5.7 min on 16 vCPUs (Intel Xeon).", "Together these used 1.7 vCPU-hours."]}}